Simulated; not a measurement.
{"material": "amorphous SiO₂/largely crystalline HfO₂ with an oxide layer of 75% Al and 25% Sc", "family": "dipole layers between amorphous silica and largely crystalline hafnia", "design": {"dopant": "Sc", "codopant": "Al", "share": 75}, "added_cations_1e14_per_cm2": {"Al": 5.44, "Sc": 1.81}, "method": "Learned potentials made this structure. NEP89 quenched the two films, and PET-MAD relaxed them, and then, with every mass set to 25 u, melted the middle of the stack at 5000 K, held it at 3200 K for 4.5 ps, cooled it to 1400 K in 9 ps and then to 100 K, and relaxed it. r²SCAN at 500 eV (PAW, Γ point, dipole correction) then relaxed it for up to 12 steps, towards 0.12 eV/Å. Atoms tagged 0 stayed where the potentials put them, and those tagged 2 moved as one body. The undoped stacks' and crystalline oxides' values were calculated beforehand in the DFT code, with the same PAW files. A threshold shift is the vacuum step of a blank, which is the same stack with a layer of HfO₂, less this stack's.", "check_against_measurements": "This method missed its check: for six elements, differences between mean shifts were 0.32 V off, where 0.25 was allowed and predicting no change gives 0.44. That supports a large change's direction, and not its size. The other quantities are unchecked. Measured with Al alone, in other stacks: +40 mV for each 10¹⁴/cm² (Suarez-Segovia et al., IEEE Electron Device Letters), and +0.12 V for 0.56 nm of its oxide (Zheng et al., IEEE Transactions on Electron Devices, 2022). Measured with Sc alone, in other stacks: −0.05 V for a whole film of its oxide, with fixed charge taken out (Adachi et al., ECS Transactions 11(4), 157, 2007).", "limits": "There is no silicon channel, gate metal or fixed charge, and the layer was put at the interface by hand. The potentials have no explicit long-range electrostatics. PET-MAD's energies favour large dipoles more than r²SCAN's do, so it probably exaggerates differences between layers. The slab's free faces can set its gap. The melt's height is fixed by an assumed volume for each oxide, which the added thickness mostly repeats.", "note": "This is one small glass. Its step scatters from glass to glass by 0.6 to 1.2 V, depending on the layer, so only the mean of many is a prediction. A state's shares are as the DFT code divides it among the atoms, and another division would give other shares.", "zero_of_the_shifts": "The blank only adds HfO₂ to HfO₂, which should shift nothing, yet its vacuum step lies 0.26 ± 0.05 V from that of the stack with no layer, for an unknown cause. So the zero of these shifts is unsure by about that much, and those from the blank were mostly more negative than the measured ones.", "threshold_shift_of_all_cells_V": {"mean": 0.098, "standard_error": 0.076, "cells": 128, "mean_from_the_stack_with_no_layer": 0.363}, "r2SCAN": {"vacuum_step_hafnia_less_silica_eV": -1.626, "slab_gap_eV": 4.06, "highest_filled_state_shares": {"O": 0.96, "Si": 0.02, "Hf": 0.01, "Al": 0.02, "Sc": 0.0}, "lowest_empty_state_shares": {"O": 0.42, "Si": 0.0, "Hf": 0.55, "Al": 0.01, "Sc": 0.02}, "threshold_shift_V": -0.151, "largest_force_left_eV_per_angstrom": 0.083, "dopants": {"Al": {"effective_coordination_number": 4.0, "oxygen_bond_angstrom": 1.779, "share_of_its_oxygens_on_Si": 0.36, "share_of_its_oxygens_on_Hf": 0.68}, "Sc": {"effective_coordination_number": 5.74, "oxygen_bond_angstrom": 2.134, "share_of_its_oxygens_on_Si": 0.33, "share_of_its_oxygens_on_Hf": 0.83}}, "Si_O_Si_bridges": 43, "oxygens_on_one_Si": 10, "O_O_bonds": 0}, "structure_from_the_learned_potentials": {"cell_angstrom": [10.5, 10.5, 29.0], "elements": "O O Si O Si Si Si O O O O Si O O O O O O O Si O Si O Si O Si Si O O Si O Si O O O O O Si O O Si O Si Si O O Si O O O O Si Si O O O Si O Si O O O O O O O O Si O Si Si O O O O O Hf O O Hf Hf Hf O O Hf O O O O O Hf O O Hf Hf Hf Hf O O O O O Hf O Hf O O O Hf O O O O O O O Hf Hf Hf Hf Hf O Hf Hf O O O O O O Hf O O Hf O O O Hf O O Hf O O O Al Al O O Sc O O Sc Al Al O Al O Al O O O O O O", "tags": "10101110010010010110101010010010010000111011101000000100111001110110001011212111111121122221121212111121122121122222111111212111111121111221111111111111111111111111", "positions_angstrom": [[3.755, 1.55, 10.064], [4.858, 1.587, 7.656], [4.967, 6.83, 9.532], [4.294, 5.002, 6.734], [0.431, 2.234, 11.849], [4.67, 0.59, 10.989], [9.701, 0.364, 13.962], [9.667, 4.363, 6.139], [8.791, 8.791, 8.282], [1.53, 1.025, 11.629], [9.619, 6.216, 7.802], [8.195, 3.984, 6.759], [5.618, 6.764, 12.665], [8.882, 0.385, 5.187], [7.023, 5.058, 6.403], [9.19, 5.041, 10.596], [2.601, 3.229, 5.923], [3.625, 9.853, 11.22], [7.614, 2.793, 10.449], [2.325, 1.642, 6.024], [9.418, 6.279, 15.349], [7.65, 1.052, 6.033], [9.708, 9.426, 13.182], [9.894, 7.629, 8.538], [6.761, 9.215, 12.459], [5.708, 5.776, 6.991], [1.197, 8.036, 6.263], [10.246, 6.74, 12.595], [0.794, 8.129, 7.86], [0.125, 5.529, 6.708], [5.776, 7.982, 10.331], [8.999, 10.402, 8.288], [2.305, 1.253, 7.627], [1.483, 8.797, 12.218], [0.942, 1.291, 5.281], [7.701, 0.554, 7.585], [5.988, 5.991, 8.579], [3.509, 1.893, 8.533], [6.11, 0.48, 10.234], [7.911, 7.1, 11.522], [4.825, 5.428, 12.114], [0.524, 9.231, 5.41], [6.487, 7.814, 11.792], [2.344, 10.184, 12.17], [1.347, 2.375, 17.464], [8.339, 3.732, 8.356], [0.298, 8.22, 13.158], [3.242, 3.494, 8.543], [4.696, 9.592, 7.099], [5.389, 7.23, 6.329], [7.774, 2.646, 5.98], [4.857, 0.524, 6.398], [4.173, 8.086, 7.007], [10.222, 2.732, 10.435], [3.883, 7.493, 8.501], [3.593, 0.827, 5.414], [8.903, 3.608, 9.904], [0.929, 3.585, 12.663], [9.334, 6.527, 11.196], [1.544, 5.079, 7.368], [6.196, 0.616, 5.5], [7.462, 1.345, 12.293], [5.734, 4.111, 12.185], [10.118, 7.427, 10.114], [0.556, 6.672, 5.642], [8.762, 0.425, 9.854], [4.347, 5.789, 10.58], [10.387, 0.167, 5.767], [2.803, 8.039, 6.146], [2.924, 4.26, 7.138], [7.521, 1.17, 10.649], [10.269, 0.291, 7.378], [4.789, 2.671, 20.617], [8.345, 0.915, 21.028], [5.941, 4.417, 21.989], [6.963, 2.36, 19.408], [1.666, 6.163, 22.966], [4.897, 6.227, 20.644], [6.796, 1.045, 17.169], [1.72, 6.254, 19.108], [5.204, 4.79, 17.774], [4.371, 1.388, 14.407], [0.738, 7.902, 19.566], [8.224, 7.804, 20.894], [9.352, 0.914, 22.744], [0.247, 0.627, 19.456], [1.034, 9.308, 17.187], [5.94, 0.916, 21.996], [8.137, 2.664, 23.09], [2.996, 7.915, 22.927], [6.829, 6.169, 21.371], [3.312, 7.926, 18.948], [1.536, 5.207, 14.697], [1.667, 9.66, 22.969], [3.985, 7.95, 21.138], [6.83, 2.665, 21.371], [0.926, 2.599, 19.336], [8.136, 6.159, 23.086], [0.391, 0.599, 15.077], [7.428, 4.186, 17.353], [3.257, 0.686, 19.082], [5.478, 9.526, 17.335], [9.353, 4.415, 22.731], [8.233, 8.773, 16.807], [9.947, 4.754, 14.253], [2.992, 0.912, 22.917], [10.415, 2.656, 22.027], [7.103, 5.858, 19.391], [6.83, 9.666, 21.374], [8.377, 4.412, 20.947], [2.452, 6.187, 21.08], [8.135, 9.66, 23.097], [10.414, 6.162, 22.03], [10.414, 9.66, 22.039], [5.939, 7.916, 21.998], [0.627, 4.41, 23.804], [3.97, 4.454, 21.099], [3.95, 0.899, 21.111], [4.692, 1.05, 17.689], [8.752, 4.697, 18.887], [10.131, 7.647, 16.544], [1.334, 6.538, 17.089], [9.352, 7.915, 22.739], [7.617, 7.78, 18.586], [2.994, 4.416, 22.916], [6.038, 6.918, 17.566], [3.175, 7.998, 15.636], [2.457, 9.651, 21.088], [8.222, 0.365, 14.658], [3.153, 2.827, 14.297], [4.37, 7.908, 17.247], [4.934, 9.669, 20.536], [0.626, 0.915, 23.813], [8.361, 1.054, 18.895], [7.447, 9.686, 19.349], [3.994, 5.788, 16.54], [9.222, 6.656, 18.126], [1.665, 2.662, 22.964], [0.625, 7.909, 23.811], [9.161, 1.307, 17.053], [1.52, 9.654, 19.138], [0.466, 4.717, 19.272], [3.532, 0.577, 16.175], [2.298, 2.68, 20.99], [6.825, 0.116, 13.438], [2.394, 4.157, 13.552], [9.456, 2.815, 19.108], [4.861, 2.954, 17.19], [2.068, 9.734, 15.472], [3.473, 5.309, 12.94], [9.886, 1.544, 12.88], [7.702, 2.612, 16.09], [6.965, 10.013, 16.227], [2.467, 6.3, 15.719], [9.774, 3.26, 15.545], [6.952, 3.138, 12.932], [0.744, 8.138, 14.722], [0.125, 1.912, 16.329], [4.98, 1.104, 12.497], [8.357, 4.107, 13.336], [5.831, 10.26, 14.848], [3.57, 4.799, 19.036], [6.31, 2.453, 14.492], [2.845, 10.483, 13.694]]}, "structure_after_r2SCAN": {"cell_angstrom": [10.5, 10.5, 29.0], "elements": "O O Si O Si Si Si O O O O Si O O O O O O O Si O Si O Si O Si Si O O Si O Si O O O O O Si O O Si O Si Si O O Si O O O O Si Si O O O Si O Si O O O O O O O O Si O Si Si O O O O O Hf O O Hf Hf Hf O O Hf O O O O O Hf O O Hf Hf Hf Hf O O O O O Hf O Hf O O O Hf O O O O O O O Hf Hf Hf Hf Hf O Hf Hf O O O O O O Hf O O Hf O O O Hf O O Hf O O O Al Al O O Sc O O Sc Al Al O Al O Al O O O O O O", "tags": "10101110010010010110101010010010010000111011101000000100111001110110001011212111111121122221121212111121122121122222111111212111111121111221111111111111111111111111", "positions_angstrom": [[3.68, 1.46, 10.06], [4.858, 1.587, 7.656], [4.909, 6.76, 9.528], [4.294, 5.002, 6.734], [0.252, 1.974, 11.748], [4.504, 0.373, 10.946], [9.434, 0.132, 13.834], [9.667, 4.363, 6.139], [8.791, 8.791, 8.282], [1.347, 0.773, 11.526], [9.619, 6.216, 7.802], [8.195, 3.984, 6.759], [5.465, 6.519, 12.655], [8.882, 0.385, 5.187], [7.023, 5.058, 6.403], [9.118, 4.855, 10.614], [2.601, 3.229, 5.923], [3.405, 9.667, 11.11], [7.47, 2.63, 10.325], [2.325, 1.642, 6.024], [9.098, 5.893, 15.221], [7.65, 1.052, 6.033], [9.475, 9.185, 13.09], [9.894, 7.629, 8.538], [6.66, 8.982, 12.55], [5.708, 5.776, 6.991], [1.197, 8.036, 6.263], [10.062, 6.513, 12.541], [0.794, 8.129, 7.86], [0.125, 5.529, 6.708], [5.632, 7.893, 10.41], [8.999, 10.402, 8.288], [2.305, 1.253, 7.627], [1.281, 8.552, 12.198], [0.942, 1.291, 5.281], [7.701, 0.554, 7.585], [5.988, 5.991, 8.579], [3.509, 1.893, 8.533], [5.954, 0.278, 10.189], [7.738, 6.866, 11.459], [4.62, 5.24, 12.04], [0.524, 9.231, 5.41], [6.356, 7.613, 11.843], [2.138, 9.937, 12.1], [0.9, 1.925, 17.503], [8.339, 3.732, 8.356], [0.061, 7.98, 13.106], [3.242, 3.494, 8.543], [4.696, 9.592, 7.099], [5.389, 7.23, 6.329], [7.774, 2.646, 5.98], [4.857, 0.524, 6.398], [4.173, 8.086, 7.007], [10.098, 2.528, 10.339], [3.883, 7.493, 8.501], [3.593, 0.827, 5.414], [8.798, 3.455, 9.886], [0.716, 3.306, 12.591], [9.192, 6.364, 11.138], [1.544, 5.079, 7.368], [6.196, 0.616, 5.5], [7.212, 1.195, 12.209], [5.461, 3.873, 12.112], [9.984, 7.331, 10.112], [0.556, 6.672, 5.642], [8.662, 0.312, 9.867], [4.25, 5.664, 10.495], [10.387, 0.167, 5.767], [2.803, 8.039, 6.146], [2.924, 4.26, 7.138], [7.353, 1.02, 10.582], [10.269, 0.291, 7.378], [4.208, 2.105, 20.574], [7.785, 0.373, 20.955], [5.371, 3.847, 21.917], [6.272, 1.649, 19.328], [1.096, 5.593, 22.893], [4.339, 5.661, 20.585], [6.408, 0.547, 17.094], [1.176, 5.755, 19.019], [4.728, 4.302, 17.7], [4.052, 1.082, 14.424], [0.193, 7.411, 19.42], [7.673, 7.233, 20.819], [8.781, 0.344, 22.671], [-0.28, 0.101, 19.424], [0.629, 8.915, 17.108], [5.369, 0.346, 21.924], [7.567, 2.094, 23.018], [2.426, 7.345, 22.855], [6.259, 5.599, 21.298], [2.788, 7.381, 18.938], [1.239, 4.873, 14.581], [1.096, 9.09, 22.897], [3.422, 7.38, 21.083], [6.26, 2.096, 21.299], [0.338, 2.09, 19.332], [7.565, 5.589, 23.014], [0.102, 0.295, 14.996], [7.006, 3.623, 17.309], [2.786, 0.12, 19.013], [4.956, 9.083, 17.291], [8.783, 3.845, 22.658], [7.756, 8.318, 16.754], [9.676, 4.339, 14.179], [2.422, 0.343, 22.844], [9.845, 2.087, 21.955], [6.58, 5.322, 19.311], [6.26, 9.097, 21.302], [7.783, 3.848, 20.884], [1.878, 5.623, 20.996], [7.565, 9.091, 23.024], [9.844, 5.592, 21.958], [9.843, 9.09, 21.966], [5.369, 7.346, 21.925], [0.056, 3.84, 23.731], [3.403, 3.891, 21.028], [3.401, 0.322, 21.057], [4.313, 0.64, 17.728], [8.249, 4.182, 18.817], [9.698, 7.238, 16.458], [0.888, 6.11, 17.003], [8.782, 7.345, 22.667], [7.174, 7.239, 18.541], [2.424, 3.846, 22.843], [5.584, 6.463, 17.508], [2.788, 7.622, 15.628], [1.907, 9.095, 21.03], [7.976, 0.264, 14.512], [2.97, 2.6, 14.152], [3.897, 7.43, 17.266], [4.383, 9.092, 20.474], [0.056, 0.345, 23.74], [7.849, 0.513, 18.805], [6.928, 9.135, 19.288], [3.537, 5.362, 16.502], [8.745, 6.137, 18.0], [1.095, 2.092, 22.891], [0.055, 7.339, 23.738], [8.795, 0.86, 17.025], [1.03, 9.174, 19.068], [-0.076, 4.204, 19.196], [3.182, 0.236, 16.15], [1.726, 2.139, 20.926], [6.514, -0.022, 13.39], [2.182, 3.923, 13.419], [8.854, 2.29, 19.138], [4.435, 2.493, 17.033], [1.726, 9.409, 15.435], [3.218, 5.12, 12.797], [9.682, 1.286, 12.74], [7.39, 2.076, 15.964], [6.419, 9.478, 16.238], [2.059, 5.952, 15.661], [9.429, 2.87, 15.504], [6.652, 2.892, 12.871], [0.402, 7.836, 14.69], [-0.26, 1.5, 16.3], [4.798, 0.746, 12.506], [8.092, 3.796, 13.24], [5.538, 9.948, 14.793], [3.1, 4.249, 18.943], [6.008, 2.111, 14.392], [2.582, 10.217, 13.648]]}, "run_times": ["melt and quench of 2 cells with the learned potential PET-MAD, 64 runs (164 atoms): 2,439 to 7,395 s each on 4 vCPUs (AMD EPYC, Intel Xeon).", "r²SCAN relaxation, 128 runs (164 atoms): 96 to 941 s each on 16 vCPUs (AMD EPYC, Intel Xeon).", "HSE06 single point, 4 runs (164 atoms): 360 to 808 s each on 16 vCPUs (AMD EPYC, Intel Xeon)."]}